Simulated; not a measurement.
{"material": "amorphous Si₆₀Al₄₀ oxynitride with 11% N", "nominal_atomic_percent": {"Al": 14.78, "N": 6.94, "O": 56.11, "Si": 22.17}, "how_its_cells_were_made": "The learned potential PET-MAD-S 1.6 cooled 6 melts of about 101 atoms (starting temperature 4000 to 4200 K) at 88 to 93 K/ps, with its pressure corrected to DFT's, to 45% of their starting temperature, and then to 300 K in a few ps. VASP, in r²SCAN+rVV10 without spin, then relaxed each glass's atoms and volume at 0 K. Springs kept the hot anions from pairing. So fast a quench leaves more disorder than a real glass has, and the composition may really crystallise or unmix.", "cell": "Number 5 of 6. One cell's values scatter about the glass's.", "atoms_in_the_cell": {"Al": 15, "N": 7, "O": 58, "Si": 23}, "structure": {"method": "A learned potential's quench, last relaxed in r²SCAN+rVV10 by our DFT code.", "cubic_cell_side_angstrom": 10.909, "positions_angstrom": {"Al": [[10.58, 8.3, 2.99], [8.96, 6.72, 3.74], [8.35, 2.0, 9.64], [5.95, 8.46, 8.07], [2.7, 4.77, 6.74], [8.98, 1.91, 4.07], [2.95, 9.03, 7.11], [5.23, 9.44, 0.1], [5.71, 2.94, 2.98], [5.56, 10.79, 6.2], [8.0, 10.9, 0.36], [8.2, 7.97, 0.56], [7.16, 2.8, 6.57], [0.48, 2.72, 2.82], [5.4, 8.6, 2.61]], "N": [[7.17, 6.49, 10.85], [4.98, 7.76, 4.16], [3.88, 3.43, 6.19], [2.68, 8.57, 5.32], [6.47, 4.49, 6.32], [0.94, 1.89, 1.26], [7.59, 6.84, 4.92]], "O": [[9.23, 7.55, 1.99], [9.65, 2.73, 2.59], [5.12, 4.26, 3.91], [2.68, 7.51, 7.97], [4.15, 0.6, 5.51], [10.5, 1.34, 6.88], [4.72, 10.69, 9.95], [7.17, 3.76, 9.98], [1.91, 10.19, 7.92], [8.47, 4.47, 1.11], [10.45, 4.02, 7.54], [2.54, 6.41, 3.66], [7.05, 9.06, 2.97], [7.01, 9.46, 0.47], [1.15, 9.1, 2.98], [8.36, 0.17, 9.49], [0.4, 0.11, 10.1], [10.2, 9.73, 8.1], [0.91, 10.46, 5.24], [9.32, 8.78, 4.18], [9.53, 0.24, 1.14], [3.97, 1.24, 7.85], [8.35, 0.33, 4.1], [4.79, 9.44, 7.18], [3.98, 5.91, 5.8], [8.34, 2.6, 7.98], [8.9, 5.02, 3.61], [9.13, 8.67, 10.21], [2.79, 4.61, 8.47], [10.83, 6.72, 3.88], [10.9, 1.79, 4.35], [5.3, 1.26, 3.22], [2.03, 6.25, 10.28], [8.66, 5.92, 7.28], [4.66, 10.04, 1.79], [2.88, 10.82, 3.46], [5.69, 3.52, 1.33], [6.55, 1.23, 6.53], [8.78, 2.83, 5.64], [1.36, 5.24, 5.71], [6.8, 9.5, 5.38], [0.24, 6.46, 8.28], [6.17, 7.18, 6.8], [9.32, 5.22, 9.68], [1.02, 8.55, 9.74], [4.56, 5.54, 10.33], [2.7, 3.81, 0.18], [2.61, 1.45, 10.03], [7.18, 1.58, 0.17], [1.02, 4.29, 3.24], [7.54, 9.07, 8.1], [5.3, 8.05, 9.65], [1.94, 1.85, 6.16], [9.86, 2.28, 10.35], [3.55, 1.63, 1.5], [5.06, 7.73, 1.09], [7.46, 2.9, 3.3], [5.01, 2.41, 9.85]], "Si": [[7.36, 5.94, 6.34], [8.82, 9.58, 8.91], [9.68, 2.71, 7.03], [1.17, 5.61, 4.14], [5.5, 6.77, 10.72], [4.06, 1.14, 9.42], [8.02, 5.05, 10.6], [3.48, 7.18, 4.73], [6.12, 2.83, 10.9], [9.93, 5.43, 8.19], [10.65, 1.12, 0.29], [0.7, 9.94, 8.95], [7.98, 9.72, 4.11], [3.01, 4.99, 10.02], [1.51, 7.18, 9.05], [6.31, 7.87, 5.2], [1.96, 9.7, 4.24], [2.4, 2.24, 0.52], [3.54, 1.8, 6.38], [4.06, 0.5, 2.55], [4.95, 4.48, 5.48], [8.54, 3.91, 2.58], [0.66, 1.06, 5.67]]}}, "density": {"method": "The volume that VASP's r²SCAN+rVV10 gave after the learned potential's quench.", "known_error": "It was 4% from the measured density (root mean square) in 45 oxide glasses and dense films.", "g_per_cm3": 2.66}, "thermal_conductivity": {"method": "Calculated by the harmonic theory of Allen and Feldman, in r²SCAN+rVV10 without spin, by our plane-wave PAW DFT code. That relaxed the cell's atoms again at its volume, to 0.003 eV/Å, and found its force constants by perturbation theory, at 500 eV and Γ. They were interpolated to 4×4×4 wavevectors, with the long-ranged forces of the Born charges. A mode's diffusivity sums its couplings to the others by the heat flux, and we gave that sum's delta function a Gaussian's standard deviation of 1.5 meV, which is four spacings of the lower half of the modes. The modes have Bose–Einstein statistics, and the structure is frozen at every temperature. Anharmonicity, the long free paths of sound waves, any electrons' heat and a film's interfaces are left out.", "known_error": "It usually reads low, and it failed its check on films. For about 55 bulk oxide glasses at room temperature, it gave a median 0.8 of the measured value, and 0.65 to 1.1 for eight in ten. About a quarter of those were measured as diffusivities, which we multiplied by our own heat capacities. For 19 oxide and nitride films the median was 0.8 too, but that range was 0.5 to 1.6, and it predicted the changes between one laboratory's films no better than assuming none. In–Zn and In–Ga–Zn oxides read 0.45 to 0.75, and no oxide of Hf or Zr could be checked. Other temperatures are nearly unchecked, and the cold values can be much lower still, as Si₃N₄'s was at 100 K.", "at_300_k_w_per_m_k": 1.12, "along_x_y_and_z_at_300_k_w_per_m_k": [1.14, 1.24, 0.966], "by_temperature_w_per_m_k": {"100 K": 0.489, "150 K": 0.725, "200 K": 0.897, "250 K": 1.02, "300 K": 1.12, "400 K": 1.24, "500 K": 1.32, "600 K": 1.37}}, "dielectric_response": {"method": "Perturbation theory in r²SCAN+rVV10 by our DFT code, on a shifted 2×2×2 mesh, with the ions' part from the harmonic modes at Γ. One soft mode can dominate that part in a cell.", "known_error": "These weren't themselves checked against measurements. In 356 oxide cells both constants were a median 2% above those of a method in VASP, whose static constant erred by about 25% against measured oxides. That one was 1.6 to 1.8 times too high for five of nine films with much La or Zr, and only 0.4 to 0.6 of the four highest measured constants, those of Nb₂O₅, SrTa₂O₆, LaLuO₃ and a bismuth borate.", "electronic_dielectric_constant": 2.57, "static_dielectric_constant": 5.64, "mean_born_charges_e": {"Al": 2.73, "N": -2.04, "O": -1.73, "Si": 3.22}}, "run_times": ["r²SCAN+rVV10 relaxation, perturbation theory with a field and Allen–Feldman sums in our DFT code (103 atoms): 450 s on 16 vCPUs (AMD EPYC)."]}